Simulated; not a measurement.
{"property": "core-level binding energies and their shifts (XPS)", "surface": "bare Co(0001)", "species": "AlCl3 (aluminium trichloride), after a reaction on the surface. It is split into AlCl (bonded to the surface's Co) and 2 × Cl (bonded to the surface's Co). Within the adsorbate 2 Al–Cl bonds opened.", "structure_from": "r²SCAN+rVV10 in our DFT code relaxed it, after a search with a learned potential. That search was for the whole adsorbate and met this product on the way, so other products may lie lower, and the barrier to it wasn't calculated. In that functional it lies at -2.53 eV from the clean slab and the free adsorbate.", "series": ["Core levels of the products of the adsorption of the methylaluminium chlorides on bare Co(0001), changing the number of Cl", "Core levels of the products of the adsorption of compounds of Al on bare Co(0001), changing the ligands", "Core levels of the products of the adsorption of the compounds MCl3 on bare Co(0001), changing the central atom M", "Core levels of the products of the adsorption of AlCl3 on the close-packed faces of bare metals, changing the metal", "Core levels of the products of the adsorption of AlCl3 on the metals, nitrides and oxides that meet in selective deposition, changing the surface"], "slab": "The slab was cut from the bulk crystal, with 4 atomic layers. The lowest 2 are held at the bulk's places. Here its cell has 64 Co, Al and 3 Cl in all, on 0.84 nm², which makes 1.19 of the added species per nm².", "definition": "A binding energy is the energy that takes one electron out of that atom's core shell, with the other electrons relaxed and the nuclei held, as in the main line of an X-ray photoelectron spectrum (XPS). It counts from the Fermi level. For a shift from a gas, the clean face's work function is added. A shift is this line less the other, so that a positive one is a higher binding energy. Its initial-state part is the change in the depth of the shell's Kohn–Sham level without a hole, and its final-state part is the rest, which is negative where the hole is better screened. Satellites, multiplets and vibrations are left out.", "method": "Plane-wave PAW DFT in VASP 6.6.1, in r²SCAN, RPBE and PBEsol, all on that one structure, with a cutoff of 450 eV, real-space projectors, Gaussian smearing of 0.15 eV, a shifted 3×3 mesh, and the Coulomb kernel cut off across the vacuum. The PAW files are Co, Al_GW and Cl_GW. Each energy is the difference of two self-consistent total energies, with and without the hole (ΔSCF). The hole is spherical and has no spin, and the rest of the core is frozen. The runs are spin-polarised, with a free moment. The electron goes to the Fermi level. Our own classical correction, for a charge and its mirror image with the calculated dipole, takes out the repulsion of the hole's periodic images. Charges are Bader's, from critic2, and count the hole's own. They're only a rough guide to a shift, since a hole makes its atom's basin swell, and the border between two atoms of one element moves easily. So a species' gain of Bader electrons overstates what the hole draws from the slab, most of all where its atom is bonded to the surface. A bond here is a distance within about 0.4 Å of the sum of two covalent radii.", "scale": "The calculation gives only differences, so each functional is made to match one measured line of each element, which no shift depends on: Al 2p3/2 at 72.7 eV from the Fermi level in aluminium (as given by Preobrajenski et al., 2021); Cl 2p3/2 at 207.39 eV in HCl gas (as given by Beach, 1985); Co 2p3/2 at 778.06 eV from the Fermi level in CoTe₂ (as given by Shelke et al., 2025).", "known_errors": "Our lab check was on faces of metals, clean and with atoms or small molecules. r²SCAN missed 19 measured shifts of the substrate's own top atoms by 0.07 eV on average, or 20% of their mean size (RPBE by 0.06 eV and PBEsol by 0.06 eV), and by 0.1 at most, and had the right sign in 15 of the 15 of 0.2 eV or more. It missed 34 binding energies by 0.20 eV on average, or 0.05% (RPBE by 0.26 eV and PBEsol by 0.27 eV), and by 0.7 at most. In a change of those from one species or surface to another it missed by 0.29 eV, or 23% of the changes' mean size. That met our own marks. It had no case like this one, with such a species on this sort of substrate, so these values' errors may be larger. The scale of Al and Co is set in a metallic crystal, and carries over to other materials less well. On such scales r²SCAN's binding energies of gases were off from measurements by -0.1 to +0.1 eV for Sn, -1.2 to -0.3 eV for Ti, -1.1 to -0.3 eV for Cr, +0.3 to +0.4 eV for Fe and +0.2 to +0.9 eV for Co (at most 0.3%), and no other element was tested. A distance between such a line and another element's has that error too, and shifts between like compounds should be surer. On the molecules by which we chose the PAW files, r²SCAN's shifts differed on average from those of all-electron PySCF, whose whole core relaxes, by 0.15 eV for Al (6%; 6 molecules; 0.09 eV in the final-state part alone), 0.09 eV for Cl (3%; 7 molecules; 0.03 eV in the final-state part alone) and 0.04 eV for Co (5%; 2 molecules; 0.17 eV in the final-state part alone). In tests on Al, Cu or Ru, a line moved by 0.02 eV on average and 0.07 at most with the holes twice as far apart, at the same coverage (6 holes, in PBEsol); by 0.01 eV on average and 0.02 at most with a finer k-mesh (6 holes, in PBEsol); by 0.04 eV on average and 0.14 at most with a cutoff of 600 eV and exact projectors (6 holes, in r²SCAN). At the top of a tall species the holes' distance moved one by 0.11 eV. No thicker slab of a metal was tested. No shift of a surface species from a free molecule was checked against measurements, and such a one also has the error of the face's vacuum level. The lines are for this coverage, and include the field of the species in the other cells. In three PBEsol tests outside metals, a quarter of the coverage moved a line by 0.14 to 0.37 eV, or 14 to 27% of the species' change to the vacuum level. A line also depends on its structure: bonds 0.02 Å shorter moved one molecule's Hf 4f by 0.22 eV.", "substrate": {"about": "Its own lines are of a hole in a supercell of 36 atoms of the bulk crystal, at the slab's calculated lattice. The scales' crystals have lattices of their own, so even a pure metal's line can differ a little from the one that sets its scale.", "binding_energy_eV": {"Co 2p3/2": {"r²SCAN": 778.42, "RPBE": 778.29, "PBEsol": 778.35}}, "clean_face's_work_function_eV": {"r²SCAN": 5.01, "RPBE": 4.78, "PBEsol": 5.1}, "work_function_with_the_species_in_r²SCAN_eV": 5.28}, "lines": [{"line": "Al 2p3/2", "atom": "Al1", "which_is": "Al in AlCl, bonded to Cl, and to 3 Co of the surface", "atoms_like_it_with_itself": 1, "bond_lengths_ang": {"Cl": [2.08], "surface Co": [2.36, 2.38, 2.49]}, "height_over_the_clean_face's_outermost_heavy_atom_ang": 1.9, "binding_energy_eV": {"r²SCAN": 73.07, "RPBE": 73.01, "PBEsol": 73.02}, "shifts": [{"from": "free AlCl3's Al bonded to 3 Cl", "eV": {"r²SCAN": -4.56, "RPBE": -4.6, "PBEsol": -4.28}, "initial-state_part_in_r²SCAN_eV": -1.07, "final-state_part_in_r²SCAN_eV": -3.49}], "in_r²SCAN": {"bader_charge_without_and_with_the_hole_e": [1.7, 0.75], "species'_gain_of_bader_electrons_with_the_hole": 1.83, "correction_for_the_hole's_images_already_included_eV": 0.0}}, {"line": "Cl 2p3/2", "atom": "Cl2", "which_is": "Cl, bonded to 3 Co of the surface", "atoms_like_it_with_itself": 2, "bond_lengths_ang": {"surface Co": [2.31, 2.33, 2.37]}, "height_over_the_clean_face's_outermost_heavy_atom_ang": 1.9, "binding_energy_eV": {"r²SCAN": 198.66, "RPBE": 198.67, "PBEsol": 198.7}, "shifts": [{"from": "free AlCl3's Cl bonded to Al", "eV": {"r²SCAN": -2.76, "RPBE": -2.89, "PBEsol": -2.64}, "initial-state_part_in_r²SCAN_eV": 0.63, "final-state_part_in_r²SCAN_eV": -3.39}], "in_r²SCAN": {"bader_charge_without_and_with_the_hole_e": [-0.55, -0.04], "species'_gain_of_bader_electrons_with_the_hole": 0.56, "correction_for_the_hole's_images_already_included_eV": -0.01}}, {"line": "Cl 2p3/2", "atom": "Cl3", "which_is": "Cl in AlCl, bonded to Al", "atoms_like_it_with_itself": 1, "bond_lengths_ang": {"Al": [2.08]}, "height_over_the_clean_face's_outermost_heavy_atom_ang": 4.0, "binding_energy_eV": {"r²SCAN": 198.94, "RPBE": 198.93, "PBEsol": 198.9}, "shifts": [{"from": "free AlCl3's Cl bonded to Al", "eV": {"r²SCAN": -2.47, "RPBE": -2.63, "PBEsol": -2.44}, "initial-state_part_in_r²SCAN_eV": -0.26, "final-state_part_in_r²SCAN_eV": -2.21}], "in_r²SCAN": {"bader_charge_without_and_with_the_hole_e": [-0.8, -0.07], "species'_gain_of_bader_electrons_with_the_hole": 0.91, "correction_for_the_hole's_images_already_included_eV": -0.19}}, {"line": "Co 2p3/2", "atom": "Co4", "which_is": "surface Co bonded to 9 Co, and to Al of the species", "atoms_like_it_with_itself": 3, "bond_lengths_ang": {"Co": "2.37 to 2.51", "species Al": [2.36]}, "height_over_the_clean_face's_outermost_heavy_atom_ang": 0.0, "doubt": "The atom has a moment, so its measured line is split by the hole's spin, and this is only about the mean of those parts.", "binding_energy_eV": {"r²SCAN": 778.39, "RPBE": 778.19, "PBEsol": 778.22}, "shifts": [{"from": "the substrate's own line", "eV": {"r²SCAN": -0.03, "RPBE": -0.1, "PBEsol": -0.13}, "initial-state_part_in_r²SCAN_eV": -0.11, "final-state_part_in_r²SCAN_eV": 0.08}], "in_r²SCAN": {"bader_charge_without_and_with_the_hole_e": [-0.43, -0.42], "moment_without_and_with_the_hole_muB": [1.65, 0.38], "correction_for_the_hole's_images_already_included_eV": 0.0}}, {"line": "Co 2p3/2", "atom": "Co5", "which_is": "surface Co bonded to 9 Co, and to Cl of the species", "atoms_like_it_with_itself": 6, "bond_lengths_ang": {"Co": "2.41 to 2.56", "species Cl": [2.33]}, "height_over_the_clean_face's_outermost_heavy_atom_ang": 0.1, "doubt": "The atom has a moment, so its measured line is split by the hole's spin, and this is only about the mean of those parts.", "binding_energy_eV": {"r²SCAN": 778.33, "RPBE": 778.12, "PBEsol": 778.17}, "shifts": [{"from": "the substrate's own line", "eV": {"r²SCAN": -0.09, "RPBE": -0.17, "PBEsol": -0.18}, "initial-state_part_in_r²SCAN_eV": -0.12, "final-state_part_in_r²SCAN_eV": 0.03}], "in_r²SCAN": {"bader_charge_without_and_with_the_hole_e": [0.13, 0.01], "moment_without_and_with_the_hole_muB": [1.86, 0.53], "correction_for_the_hole's_images_already_included_eV": 0.0}}], "agreement_of_the_functionals": {"shifts_whose_sign_they_agree_on": 3, "shifts_whose_sign_they_disagree_on": 0, "other_shifts_within_0.1_eV_of_zero_in_one_or_more": 2, "their_mean_span": "0.19 eV, or 10% of the shifts' mean size"}, "clean_face's_top_atoms'_binding_energies_in_r²SCAN_eV": ["Co bonded to 9 Co, 0.0 Å deep: 778.28", "Co bonded to 12 Co, 1.9 Å deep: 778.47"], "structure": {"about": "In Å, with z along the outward normal. The atoms with lines are numbered, and the rest of the species and the slab's nearest atoms follow.", "cell_ang": [[9.853, 0.0, 0.0], [-4.927, 8.533, 0.0], [0.0, 0.0, 20.0]], "atoms": ["Al1 0.00 0.00 0.00", "Cl2 1.48 3.67 -0.02", "Cl3 0.05 0.11 2.08", "Co4 -1.07 0.77 -1.95", "Co5 3.83 0.72 -1.86", "Cl 5.09 1.47 -0.05", "Co 1.42 5.07 -1.86", "Co 2.66 2.88 -1.87", "Co 6.39 0.73 -1.83", "Co 5.12 2.93 -1.87", "Co -2.30 1.47 -3.85", "Co 0.14 2.83 -1.78", "Co 0.19 1.48 -3.85", "Co 0.19 -1.40 -1.91", "Co -1.05 -0.67 -3.87", "Co 2.65 1.47 -3.83", "Co 1.42 0.72 -1.92", "Co 3.88 -0.66 -3.84", "Co 2.63 -1.38 -1.91", "Co 5.11 1.46 -3.81", "Co -2.26 2.90 -1.94", "Co -2.25 -1.37 -1.91", "Co 5.11 -1.40 -1.95", "Co 3.91 5.04 -1.94", "Co -1.04 3.59 -3.83", "Co 6.34 -0.66 -3.83", "Co 1.42 -0.67 -3.86", "Co -1.07 5.03 -1.94", "Co 3.87 3.59 -3.83"]}, "run_times": ["the ground state of a slab in VASP, in PBEsol and then RPBE and then r²SCAN (68 atoms): 3,713 s on 16 vCPUs (Intel Xeon).", "a core hole of a slab in VASP, in PBEsol and then RPBE and then r²SCAN, 5 runs (68 atoms): 3,641 to 7,730 s each on 16 vCPUs (AMD EPYC, Intel Xeon)."]}